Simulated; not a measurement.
{"formula": "TiTaNb2", "space_group": "P4/mmm", "property": "optical response and colour of a metal", "method": {"name": "r²SCAN", "program": "dft", "known_error": "In our tests on 21 metals, its reflectance near 633 nm missed the measured one by 4 percentage points in the median, but by 19 to 28 in copper, TiN and AuAl₂, and in an earlier test by 38 in VN."}, "notes": ["The spectrum is that of independent particles, without local fields or spin–orbit coupling. The free electrons' damping isn't calculated, but taken as 0.1 eV. The transitions between bands are smeared by 0.1 eV, and their lifetimes, which would smooth peaks and dips, are left out.", "A reflectance is a flat surface's at normal incidence, and the colour is that of its mirror reflection in daylight. They and ε are means over polarisations. The film is free-standing and has that mean ε, and the sunlight is AM1.5G. The sphere is far smaller than the wavelength, and a value for a range is a mean over photon energy. The dip is the lowest clear local minimum from 390 to 750 nm, and its place is only rough.", "These are the figures of the magnetic order that is given, and can change much with that order. The plasma energy and colour can be far off if the moments are false.", "The lowest plasmon is taken as the first energy at which ε₁ rises through zero with an ε₂ under 2, or under 5 if that zero is sharp. The strongest peak of energy loss can lie far higher. Over 8 eV ε₁ often grazes zero, so the plasmon can be many eV wide, and another zero could have counted. Its energy hasn't been tested against measurement.", "The remaining notes are on the crystal's structure and ground state.", "r²SCAN can give a metal moments that are too large, or that the real one lacks, and can choose the wrong order."], "structure": {"cell": {"a": 3.314, "c": 6.534}, "sites": [["Ti", "1a", 0, 0, 0], ["Ta", "1b", 0, 0, 0.5], ["Nb", "2h", 0.5, 0.5, 0.254]], "relaxed_in": "r²SCAN", "starting_structure": "a calculated one from the Alexandria database"}, "values": {"unscreened_plasma_energy_of_free_electrons_eV": 6.15, "least_unscreened_plasma_energy_over_polarisations_eV": 5.84, "polarisation_of_plasmon_and_onset": "none, as they are those of the mean ε", "lowest_plasmon_eV": 13.79, "interband_onset_eV": null, "reflectance_percent": {"450 nm": 49, "550 nm": 48, "633 nm": 54, "650 nm": 57}, "permittivity_at_633_nm": {"ε1": -4.3, "ε2": 13}, "dip_in_reflectance": {"wavelength_nm": 520, "reflectance_percent": 46}, "interband_ε2": {"0.5 eV": 106, "0.75 eV": 74, "1 eV": 32, "1.25 eV": 21, "1.5 eV": 16, "2 eV": 13, "3 eV": 17, "5 eV": 16}, "plasmonic_quality_−ε1/ε2_at_633_nm": 0.33, "colour_CIELAB": {"L*": 75, "a*": 5, "b*": 0, "C*": 5}, "sunlight_absorbed_by_an_opaque_piece_percent": 33, "daylight_through_a_10_nm_film_percent": 31, "width_of_hyperbolic_range_eV": 0.0, "absorption_of_a_small_sphere_in_water_um2_per_um3": {"400 to 700 nm": 16, "700 to 1350 nm": 4.1}, "mean_interband_ε2_from_800_to_2500_nm": 46}, "ground_state": {"method": "r²SCAN", "program": "dft", "energy_above_hull_meV_per_atom": 55, "magnetic_order": "antiferromagnetic"}, "notes_on_the_results": {"notes": ["The free electrons' plasma energy is 6.15 eV (6.3 across c and 5.8 along c). The mean ε₁ first rises through zero at 2.25 eV, but with an ε₂ of 14 that is too damped to count as a plasmon. The lowest zero that is sharp, or has little loss, is the plasmon at 13.79 eV.", "Up to 8 eV, the mean ε₂ of the transitions between bands has a local peak of 21 at 4.6 eV. It is already over 1 at 0.3 eV, the lowest energy that is looked at, so no onset is given. A clear window, in which it stays under 1 just above the plasmon, is looked for only where the plasmon lies under 5 eV.", "At 633 nm, depending on the polarisation, it reflects 52% across c and 59% along c, a contrast of 8 points by the unrounded values.", "The absorption of a small sphere of it in water has no strong, clear peak between 0.5 and 5 eV. The sphere's plasmon needs ε₁ near −3.5 and a small ε₂.", "From 2.18 eV to 2.31 eV, ε₁ is negative for one polarisation and positive for another, and that is the widest of several such stretches. But to count as hyperbolic it has to be larger in size than ε₂ in both, and no such range is 0.05 eV wide. Within that stretch it comes nearest at 2.27 eV, where ε is 0.72 + 14i across c and −0.85 + 14i along c."]}, "run_times": {"this_property": ["r²SCAN single point with independent-particle optics (8 atoms, 1,372 k-points, 139 bands, k·p interpolation between the k-points, spin-polarised): 2.8 min on 16 vCPUs (Intel Xeon)."]}}